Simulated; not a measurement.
{"formula": "DyCo3P2", "space_group": "Pmmn", "property": "electric field gradients and quadrupole couplings", "method": {"name": "r²SCAN", "program": "our DFT code", "known_error": "In our tests on 74 crystals, none a known magnet or with a U, 83 quadrupole couplings lay typically 10% from the measured ones, but small ones can be far off, and in four salts with nearly degenerate d orbitals Fe's Mössbauer splittings were mostly 1.6 to 3 times too large."}, "notes": ["The gradients are for atoms at rest. Vzz is the tensor's principal value of largest size. A coupling is the size of eQVzz/h, for the isotope's tabulated quadrupole moment Q (Stone, IAEA, INDC(NDS)-0833, 2021). A site's number counts its element's sites in the structure's order.", "The gradients are those of the magnetic state, whose order, uneven filling of the orbitals or slight distortion can give a site a gradient or an asymmetry that the structure's symmetry forbids. Where it makes a site's atoms differ, the largest is given. An NQR line leaves out the hyperfine field of that order, which would split it.", "In our tests on five metals of lanthanides with 4f in the core, each relaxed in both codes, our DFT code's and VASP's gradients at atoms other than the lanthanide and Pt differed by up to a quarter, and small ones and their asymmetries by more.", "Any hyperfine field from the 4f moments of Dy is left out.", "The remaining notes are on the crystal's structure and ground state.", "Dy is calculated as trivalent, with its 4f electrons held in the core, so their moment and levels are left out. Its PAW file is pslibrary's, regenerated with an added f projector that was set by agreement with VASP.", "r²SCAN puts the magnetic metals Cr, Fe and Co too low in energy beside many of their compounds, so one that has been made can seem unstable, most of all where that element is among its competing phases.", "r²SCAN can give a metal moments that are too large, or that the real one lacks, and can choose the wrong order."], "caution": "Some of these results are doubtful; see the notes after them.", "structure": {"origin_choice": 2, "cell": {"a": 3.682, "b": 10.413, "c": 12.1}, "sites": [["Dy", "2a", 0.25, 0.25, 0.0212], ["Dy", "4e", 0.25, 0.0673, 0.294], ["Co", "2a", 0.25, 0.25, 0.4869], ["Co", "2b", 0.25, 0.75, 0.345], ["Co", "2b", 0.25, 0.75, 0.7966], ["Co", "4e", 0.25, 0.1302, 0.7898], ["Co", "4e", 0.25, 0.5465, 0.0693], ["Co", "4e", 0.25, 0.5833, 0.5049], ["P", "2b", 0.25, 0.75, 0.157], ["P", "2b", 0.25, 0.75, 0.6179], ["P", "4e", 0.25, 0.0963, 0.6062], ["P", "4e", 0.25, 0.5603, 0.8848]], "relaxed_in": "r²SCAN", "starting_structure": "a calculated one from the Materials Project"}, "values": {"sites": {"Dy1": {"Vzz_1e21_V_per_m2": null}, "Dy2": {"Vzz_1e21_V_per_m2": null}, "Co1": {"Vzz_1e21_V_per_m2": 1.46, "asymmetry": 0.03, "Vzz_axis": "along a", "isotope": "59Co", "quadrupole_coupling_size_MHz": 14.8, "highest_NQR_line_MHz": 3.18}, "Co2": {"Vzz_1e21_V_per_m2": -2.56, "asymmetry": 0.24, "Vzz_axis": "along c (towards a neighbouring P)", "isotope": "59Co", "quadrupole_coupling_size_MHz": 26.0, "highest_NQR_line_MHz": 5.54}, "Co3": {"Vzz_1e21_V_per_m2": 8.01, "asymmetry": 0.02, "Vzz_axis": "along a", "isotope": "59Co", "quadrupole_coupling_size_MHz": 81.4, "highest_NQR_line_MHz": 17.4}, "Co4": {"Vzz_1e21_V_per_m2": -2.19, "asymmetry": 0.12, "Vzz_axis": "at 49° to its shortest bond (to P)", "isotope": "59Co", "quadrupole_coupling_size_MHz": 22.2, "highest_NQR_line_MHz": 4.75}, "Co5": {"Vzz_1e21_V_per_m2": -2.96, "asymmetry": 0.76, "Vzz_axis": "at 56° to its shortest bond (to P)", "isotope": "59Co", "quadrupole_coupling_size_MHz": 30.1, "highest_NQR_line_MHz": 6.05}, "Co6": {"Vzz_1e21_V_per_m2": -2.2, "asymmetry": 0.55, "Vzz_axis": "at 27° to its shortest bond (to P)", "isotope": "59Co", "quadrupole_coupling_size_MHz": 22.3, "highest_NQR_line_MHz": 4.64}, "P1": {"Vzz_1e21_V_per_m2": 1.14, "asymmetry": 0.08}, "P2": {"Vzz_1e21_V_per_m2": -2.59, "asymmetry": 0.31}, "P3": {"Vzz_1e21_V_per_m2": -2.95, "asymmetry": 0.38}, "P4": {"Vzz_1e21_V_per_m2": 1.81, "asymmetry": 0.95}}}, "ground_state": {"method": "r²SCAN", "program": "our DFT code", "energy_above_hull_meV_per_atom": 3, "magnetic_order_without_4f_moments": "ferromagnetic"}, "notes_on_the_results": {"notes": ["In 10²¹ V/m², Vzz comes out as +2.63 (asymmetry 0.31) at Dy1 and −3.02 (asymmetry 0.89) at Dy2. That isn't given as a value, since the 4f electrons are frozen as a round shell, which leaves out their own gradient.", "By Löwdin's projections, Co2's d orbitals hold 7.87 electrons, and dxy + dx²−y² − (dxz + dyz)/2 − dz² is 0.00, with z along the axis of Vzz; Co3's d orbitals hold 8.05 electrons, and dxy + dx²−y² − (dxz + dyz)/2 − dz² is −0.15, with z along the axis of Vzz; Co5's d orbitals hold 8.01 electrons, and dxy + dx²−y² − (dxz + dyz)/2 − dz² is −0.12, with z along the axis of Vzz. These counts move charge from anions to cations, so they compare only between sites with like neighbours, and to about 0.03 electron. A positive imbalance makes Vzz more positive, but uneven p orbitals, which aren't counted, often outweigh it.", "At P1, P2, P3 and P4, a coarser mesh of k-points may change the gradient by up to a quarter, or by 0.04 × 10²¹ V/m² where it is small.", "Where the asymmetry is near 1, Vzz's sign and axis say little."]}, "run_times": {"this_property": ["Our DFT code, r²SCAN single point with electric field gradients, 2 runs (36 atoms, spin-polarised): 2.5 min (126 k-points) and 4.2 min (240 k-points) on 16 vCPUs (AMD EPYC).", "Our DFT code, r²SCAN single point (36 atoms, 224 k-points, spin-polarised): 4.2 min on 16 vCPUs (AMD EPYC).", "Together these used 2.9 vCPU-hours."]}}